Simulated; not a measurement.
{"formula": "Ti2NbFe3", "space_group": "P4/mmm", "property": "optical response and colour of a metal", "method": {"name": "r²SCAN", "program": "dft", "known_error": "In our tests on 21 metals, its reflectance near 633 nm missed the measured one by 4 percentage points in the median, but by 19 to 28 in copper, TiN and AuAl₂, and in an earlier test by 38 in VN."}, "notes": ["The spectrum is that of independent particles, without local fields or spin–orbit coupling. The free electrons' damping isn't calculated, but taken as 0.1 eV. The transitions between bands are smeared by 0.1 eV, and their lifetimes, which would smooth peaks and dips, are left out.", "A reflectance is a flat surface's at normal incidence, and the colour is that of its mirror reflection in daylight. They and ε are means over polarisations. The film is free-standing and has that mean ε, and the sunlight is AM1.5G. The sphere is far smaller than the wavelength, and a value for a range is a mean over photon energy. The dip is the lowest clear local minimum from 390 to 750 nm, and its place is only rough.", "These are the figures of the magnetic order that is given, and can change much with that order. The plasma energy and colour can be far off if the moments are false.", "The lowest plasmon is taken as the first energy at which ε₁ rises through zero with an ε₂ under 2, or under 5 if that zero is sharp. The strongest peak of energy loss can lie far higher. Over 8 eV ε₁ often grazes zero, so the plasmon can be many eV wide, and another zero could have counted. Its energy hasn't been tested against measurement.", "The remaining notes are on the crystal's structure and ground state.", "r²SCAN puts the magnetic metals Cr, Fe and Co too low in energy beside many of their compounds, so one that has been made can seem unstable, most of all where that element is among its competing phases.", "r²SCAN can give a metal moments that are too large, or that the real one lacks, and can choose the wrong order."], "structure": {"cell": {"a": 3.028, "c": 9.095}, "sites": [["Ti", "2g", 0, 0, 0.3367], ["Nb", "1a", 0, 0, 0], ["Fe", "1d", 0.5, 0.5, 0.5], ["Fe", "2h", 0.5, 0.5, 0.1699]], "relaxed_in": "r²SCAN", "starting_structure": "a calculated one from the Alexandria database"}, "values": {"unscreened_plasma_energy_of_free_electrons_eV": 5.2, "least_unscreened_plasma_energy_over_polarisations_eV": 4.98, "polarisation_of_plasmon_and_onset": "none, as they are those of the mean ε", "lowest_plasmon_eV": 15.56, "interband_onset_eV": null, "reflectance_percent": {"450 nm": 49, "550 nm": 50, "633 nm": 52, "650 nm": 53}, "permittivity_at_633_nm": {"ε1": 2.7, "ε2": 21}, "dip_in_reflectance": {"wavelength_nm": 460, "reflectance_percent": 49}, "interband_ε2": {"0.5 eV": 49, "0.75 eV": 32, "1 eV": 28, "1.25 eV": 27, "1.5 eV": 24, "2 eV": 20, "3 eV": 20, "5 eV": 10}, "colour_CIELAB": {"L*": 76, "a*": 1, "b*": 1, "C*": 2}, "sunlight_absorbed_by_an_opaque_piece_percent": 42, "daylight_through_a_10_nm_film_percent": 23, "width_of_hyperbolic_range_eV": 0.0, "absorption_of_a_small_sphere_in_water_um2_per_um3": {"400 to 700 nm": 11, "700 to 1350 nm": 5.4}, "mean_interband_ε2_from_800_to_2500_nm": 30}, "ground_state": {"method": "r²SCAN", "program": "dft", "energy_above_hull_meV_per_atom": 71, "magnetic_order": "ferrimagnetic"}, "notes_on_the_results": {"notes": ["The free electrons' plasma energy is 5.20 eV (5.3 across c and 5.0 along c). The mean ε₁ first rises through zero at 1.49 eV, but with an ε₂ of 25 that is too damped to count as a plasmon. The lowest zero that is sharp, or has little loss, is the plasmon at 15.56 eV.", "The mean ε₂ of the transitions between bands is already over 1 at 0.3 eV, the lowest energy that is looked at, so no onset is given. A clear window, in which it stays under 1 just above the plasmon, is looked for only where the plasmon lies under 5 eV.", "The absorption of a small sphere of it in water has no strong, clear peak between 0.5 and 5 eV, but rises to 47 μm² per μm³ by 5 eV. The sphere's plasmon needs ε₁ near −3.5 and a small ε₂.", "From 1.21 eV to 1.51 eV, ε₁ is negative for one polarisation and positive for another, and that is the widest of several such stretches. But to count as hyperbolic it has to be larger in size than ε₂ in both, and no such range is 0.05 eV wide. Within that stretch it comes nearest at 1.46 eV, where ε is −0.85 + 24i across c and 0.81 + 27i along c."]}, "run_times": {"this_property": ["r²SCAN single point with independent-particle optics (6 atoms, 1,024 k-points, 103 bands, k·p interpolation between the k-points, spin-polarised): 3.2 min on 4 vCPUs (Intel Xeon)."]}}